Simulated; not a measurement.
{"formula": "GaH4Br", "space_group": "P1", "property": "refractive index and optical absorption", "method": {"name": "r²SCAN+rVV10 by independent particles, moved to HSE06's gap, without excitons, local fields, phonons or spin–orbit coupling", "program": "dft", "known_error": "In our tests on 54 crystals with direct gaps over 1.2 eV, it missed the refractive index measured below the gap by 3% on average, while Abbe numbers were about a quarter too high, and absorption near the edge was often only half the measured."}, "notes": ["Local fields would lower the index and the absorption most for light polarised perpendicular to its chains.", "The onsets share the error of HSE06's gap. In our tests on 31 oxides and halides of Zn, Cd, Ga, In, Ge, Sn or Sb, HSE06's gap was nearly always narrower than the measured one, by 0.55 eV on average.", "Coordinates of k are in the reciprocal axes of the conventional cell.", "The remaining notes are on the crystal's structure and ground state.", "The gap in r²SCAN+rVV10 is typically 20 to 30% too narrow, by our tests."], "caution": "The crystal's structure or ground state is in some doubt; see the notes after the results.", "structure": {"cell": {"a": 3.874, "b": 3.775, "c": 7.128, "alpha": 90.23, "beta": 91.95, "gamma": 89.9}, "sites": [["Ga", "1a", 0, 0, 0], ["H", "1a", -0.001, 0.0721, 0.5127], ["H", "1a", 0.1368, 0.9352, 0.5066], ["H", "1a", 0.5824, 0.5158, 0.3736], ["H", "1a", 0.5235, 0.4991, 0.2731], ["Br", "1a", 0.5867, 0.5023, 0.82]], "relaxed_in": "r²SCAN+rVV10", "starting_structure": "a calculated one from the Alexandria database"}, "values": {"refractive_index_at_long_wavelengths": 1.89, "electronic_permittivity": 3.57, "refractive_index_at_589_nm": 1.98, "refractive_index_at_589_nm_by_polarisation": {"at 12° from c": 1.79, "at 28° from a": 2.04, "at 24° from b": 2.08}, "birefringence_at_long_wavelengths": 0.237, "birefringence_at_589_nm": 0.284, "abbe_number": 14, "onset_of_direct_absorption_at_1_per_μm_eV": 4.1, "onset_above_band_gap_eV": 0.39, "onset_of_direct_absorption_at_10_per_μm_eV": 4.23, "direct_absorption_at_589_nm_per_μm": 0, "efficiency_of_an_ideal_solar_cell_0.5_μm_thick_by_direct_absorption_percent": 0.0}, "ground_state": {"method": "r²SCAN+rVV10", "program": "dft", "energy_above_hull_meV_per_atom": 89, "magnetic_order": "none"}, "notes_on_the_results": {"notes": ["Every transition is moved up by 0.46 eV, which makes the least direct gap 4.10 eV, as in HSE06. The band gap in HSE06 is 3.70 eV, and without phonons nothing is absorbed between the two.", "The transition across r²SCAN+rVV10's least direct gap, at a point near k = (0.04, −0.07, 0), is weak: its Kane energy 2|p|²/m is 0.96 eV, as a mean over polarisations. The first transition at that point whose mean Kane energy is 1 eV or more lies 1.24 eV higher.", "Up to 11 eV, the mean ε₂, smoothed by 0.1 eV, has 5 peaks, of which the lowest in energy and the most prominent are 7.6 at 4.6 eV, 6.6 at 5.4 eV, 5.6 at 7.0 eV and 2.4 at 8.8 eV.", "Spin–orbit coupling, which is left out, narrows the band gap by 0.16 eV, but hardly changes the least direct one.", "The remaining notes are on the crystal's structure and ground state.", "The crystal's relaxation moved far from the starting structure."]}, "run_times": {"this_property": ["HSE06 single point with band energies (6 atoms, 50 k-points, bands at 10 k-points): 14 s on 16 vCPUs (Intel Xeon).", "r²SCAN+rVV10 single point with independent-particle optics (6 atoms, 150 k-points, 75-point k-mesh for the optics, 34 bands, k·p interpolation between the k-points): 35 s on 4 vCPUs (Intel Xeon).", "r²SCAN+rVV10 single point with independent-particle optics (6 atoms, 150 k-points, 1 k-point for the optics, 13 empty bands): 28 s on 4 vCPUs (Intel Xeon).", "Together these used 7.9 vCPU-minutes."]}}